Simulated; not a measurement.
{"formula": "Mg8Au2In3", "space_group": "Cmmm", "property": "orbital make-up of the electronic states", "method": {"name": "r²SCAN, with Löwdin's projections of the states", "program": "our DFT code", "known_error": "In our tests on 61 crystals, our DFT code and VASP agreed within 0.05 eV on a centre and 1 point on a share nine times in ten, but another choice of orbitals often changes a share by 10 to 60% of itself, and typically moves a centre by 0.1 eV, or by 0.3 for an early metal's d and 0.7 for a metal's p."}, "notes": ["Our DFT code projects the states on free atoms' orbitals, made orthogonal by Löwdin's method, and our own script averages over energy, so counts and shares are approximate.", "A shell's centre is the mean energy of the middle 80% of its filled states, over all its element's atoms, and its marks are the means around their 10% and 90% points. Its count includes its share of the bonds, so a formally empty shell has one too.", "Energies are from the Fermi level, and states are counted down to −12 eV, or −17 for In 5s and In 5p. A shell may have gaps between its marks, so its centre is a mean and needn't be a level. Weight in a distant band can pull a mark far out, and the centre too.", "Densities of states are of both spins, and are converged to about 5%, except beside narrow peaks and in dips. Those at the Fermi level are averaged over about 0.1 eV, so beside a steep edge they take in its tail.", "These states are calculated without spin–orbit coupling, which would split Au 5d and In 5p."], "caution": "Some of these results are doubtful; see the notes after them.", "structure": {"cell": {"a": 9.168, "b": 14.512, "c": 4.498}, "sites": [["Mg", "4i", 0, 0.1302, 0], ["Mg", "4i", 0, 0.3461, 0], ["Mg", "8q", 0.2514, 0.1449, 0.5], ["Au", "4j", 0, 0.2416, 0.5], ["In", "2c", 0.5, 0, 0.5], ["In", "4g", 0.2572, 0, 0]], "relaxed_in": "r²SCAN", "starting_structure": "a calculated one from the Alexandria database"}, "values": {"filled_shells": {"Au 5d": {"electrons_per_atom": 9.8, "centre_eV": -5.26, "lower_mark_eV": -5.6, "upper_mark_eV": -4.9}, "In 5s": {"electrons_per_atom": 1.5, "centre_eV": -5.51, "lower_mark_eV": -8.3, "upper_mark_eV": -1.6}, "In 5p": {"electrons_per_atom": 3.1, "centre_eV": -2.56, "lower_mark_eV": -6.2, "upper_mark_eV": -0.5}}, "states_at_the_fermi_level_per_eV_per_atom": 0.35, "mean_states_per_eV_per_atom_in_ranges_from_the_fermi_level": {"−1.5 to 0 eV": 0.38, "−0.3 to 0 eV": 0.38, "0 to 0.3 eV": 0.33, "0 to 1.5 eV": 0.32}, "shares_at_the_fermi_level_percent": {"In 5p": 35, "In 5s": 6, "Au 5d": 1, "the rest": 58}, "states_at_the_fermi_level_per_eV_per_atom_of_its_element": {"Au 5d": 0.024, "In 5s": 0.088, "In 5p": 0.54}}, "ground_state": {"method": "r²SCAN", "program": "our DFT code", "energy_above_hull_meV_per_atom": 41, "magnetic_order": "none"}, "notes_on_the_results": {"notes": ["Within 1.5 eV of the Fermi level the density of states, per eV and atom and averaged over about 0.1 eV, is highest (0.42) at −1.35 eV. Within 1.5 eV of the Fermi level it is lowest (0.29) at +1.20 eV.", "The rest of the states lies in shells that aren't named, such as most elements' outer s, or in no orbital, as between the atoms. At the Fermi level it is so large that the named shells are a poor description. Most metals' empty p shells aren't projected on, so their neighbours' counts and shares take in part of that weight."]}, "run_times": {"this_property": ["Our DFT code, r²SCAN single point with density of states (13 atoms, 200 k-points, 1,215-point k-mesh for the density of states): 32 s on 16 vCPUs (AMD EPYC)."]}}